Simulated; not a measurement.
{"formula": "GeVS2", "space_group": "P6_3/mmc", "property": "relaxed structure and formation energy", "method": {"name": "r²SCAN", "program": "dft", "known_error": "On compounds other than oxides and halides in our tests, it missed measured formation enthalpies by 0.06 eV per atom and volumes by 1.6% on average. Its competing phases and elements may have used any of our builds. Put on one zero, their energies agreed within 0.13 meV per atom in nine of ten, but about one magnetic run in fifty ended in another state."}, "notes": ["A learned potential took the relaxation's first steps, and DFT finished it. No distortion of lower symmetry was looked for, except any that an order of spins or orbitals brings, so the crystal may be unstable against one.", "The hull is built from a list of measured and predicted phases of these elements, in the same method. Most of those were relaxed by a learned potential and then loosely by DFT, which in a few left the potential's cell as it was.", "In our tests the cohesive energies of 22 transition metals missed by 0.4 eV per atom on average, and a compound carries its elements' errors in proportion.", "The states at the Fermi level are averaged over about 0.1 eV.", "Our list of phases has no other structure of this formula, so none was compared."], "structure": {"cell": {"a": 3.145, "c": 16.346}, "sites": [["Ge", "2a", 0, 0, 0], ["V", "2c", "1/3", "2/3", 0.25], ["S", "4e", 0, 0, 0.1608]], "relaxed_in": "r²SCAN", "before_relaxation": {"source": "a guess, made by putting other elements into a structure that a learned potential had relaxed, and scaling its cell", "space_group": "P6_3/mmc", "cell": {"a": 3.178, "c": 16.937}, "sites": [["Ge", "2a", 0, 0, 0], ["V", "2c", "1/3", "2/3", 0.25], ["S", "4e", 0, 0, 0.1663]]}}, "values": {"formation_energy_eV_per_atom": -0.685, "energy_above_hull_meV_per_atom": 176, "cohesive_energy_eV_per_atom": 4.3, "band_gap_eV": 0.0, "states_at_fermi_level_per_eV_per_atom": 0.31, "unenhanced_sommerfeld_coefficient_mJ_per_K2_per_mol_of_atoms": 0.72, "density_g_per_cm3": 4.45, "volume_Å3_per_atom": 17.5, "magnetic_order": "none", "dimensions_of_bonding": 3, "is_polar": false, "nearest_neighbours_Å": {"V–S": 2.33, "Ge–S": 2.63}, "neighbours": {"Ge": "2 S at 2.63 Å (180° apart) and 6 Ge at 3.14 Å", "V": "6 S at 2.33 Å and 6 V at 3.14 Å [VS₆ trigonal prism]", "S": "3 V at 2.33 Å and 1 Ge at 2.63 Å"}, "lowest_mixture_of_other_formulas": [{"formula": "V3S4", "space_group": "C2/m", "share_of_atoms": 0.583, "formation_energy_eV_per_atom": -1.304, "structure_is_from": "the Materials Project"}, {"formula": "GeS2", "space_group": "P2_1/c", "share_of_atoms": 0.25, "formation_energy_eV_per_atom": -0.402, "structure_is_from": "the Materials Project"}, {"formula": "Ge", "share_of_atoms": 0.167}], "energy_above_that_mixture_meV_per_atom": 176}, "notes_on_the_results": {"notes": ["Through its 6 S, V shares edges with 6 V. That count leaves out Ge.", "The formation energy is relative to diamond Ge, bcc V and orthorhombic S₈.", "No lower state came from starting with parallel or opposed spins."]}, "run_times": {"relaxation_and_ground_state": ["The learned potential PET-OMat, first guess at the structure, which DFT may not use (8 atoms): 12 s on 4 vCPUs (AMD EPYC).", "r²SCAN single point, 8 runs (8 atoms): from 7 s (441 k-points, light settings) to 12 s (441 k-points, spin-polarised, light settings) on 4 vCPUs (AMD EPYC), summing to 75 s.", "r²SCAN single point, 3 runs (spin-polarised, light settings): from 13 s (16 atoms, 294 k-points) to 30 s (32 atoms, 144 k-points) on 16 vCPUs (AMD EPYC), summing to 58 s.", "r²SCAN relaxation (8 atoms, 432 k-points, 6 steps): 14 s on 4 vCPUs (AMD EPYC).", "r²SCAN single point with band energies (8 atoms, 441 k-points, bands at 153 k-points): 17 s on 4 vCPUs (AMD EPYC).", "Together these used 23 vCPU-minutes."]}}